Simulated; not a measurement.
{"formula": "Cr3RhB3", "space_group": "Cmcm", "property": "altermagnetism and spin splitting", "method": {"name": "r²SCAN", "program": "dft", "known_error": "Its classing of a given order agreed with a second analysis for all 137 antiferromagnets in our tests, so it is as sure as the calculated order and structure."}, "notes": ["The remaining notes are on the crystal's structure and ground state.", "r²SCAN puts the magnetic metals Cr, Fe and Co too low in energy beside many of their compounds, so one that has been made can seem unstable, most of all where that element is among its competing phases.", "r²SCAN can give a metal moments that are too large, or that the real one lacks, and can choose the wrong order."], "values": {"is_altermagnet": false, "largest_spin_moment_within_a_sphere_μB": 2.03}, "structure": {"cell": {"a": 2.982, "b": 8.331, "c": 11.006}, "sites": [["Cr", "4c", 0, -0.0003, 0.25], ["Cr", "8f", 0, 0.2858, 0.1165], ["Rh", "4a", 0, 0, 0], ["B", "4c", 0, 0.7096, 0.25], ["B", "8f", 0, 0.4088, 0.619]], "relaxed_in": "r²SCAN", "starting_structure": "a guess, made by putting other elements into a known structure and scaling its cell"}, "ground_state": {"method": "r²SCAN", "program": "dft", "energy_above_hull_meV_per_atom": 110, "magnetic_order": "antiferromagnetic"}, "notes_on_the_results": {"notes": ["In the calculated order, spins are opposed in all of the Cr1–Cr2 pairs at 2.75 Å and in all at 2.80 Å. An element's sites are numbered as they come in the structure. The real crystal's pattern can be another.", "It isn't an altermagnet, since an inversion takes one spin's atoms to the other's, which makes the two spins' bands the same at every k-point. None of the orders that were searched is one."]}}